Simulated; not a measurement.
{"formula": "C3H4CdIN3S", "space_group": "P2_1/c", "property": "electric field gradients and quadrupole couplings", "method": {"name": "r²SCAN+rVV10", "program": "dft", "known_error": "In our tests on 74 crystals, 83 quadrupole couplings of various elements lay typically 10% from the measured ones, and within 25% four times in five, though small ones can be far off."}, "notes": ["The gradients are for atoms at rest. Vzz is the tensor's principal value of largest size. A coupling is the size of eQVzz/h, for the isotope's tabulated quadrupole moment Q (Stone, IAEA, INDC(NDS)-0833, 2021). A site's number counts its element's sites in the structure's order.", "Spin–orbit coupling is left out, which can move the gradients at and beside I. In our tests it moved some heavy elements' by next to nothing, and Bi's in Bi₂Se₃ by over half.", "Our tests had no ²H, and no ¹⁴N in a molecule. Where water or a CH₃, NH₃ or NH₄ group turns, a measured coupling is an average, and can be far smaller.", "The remaining notes are on the crystal's structure and ground state.", "The gap in r²SCAN+rVV10 is typically 20 to 30% too narrow, by our tests."], "caution": "Some of these results are doubtful; see the notes after them.", "values": {"sites": {"Cd": {"Vzz_1e21_V_per_m2": -7.17, "asymmetry": 0.87}, "C1": {"Vzz_1e21_V_per_m2": -2.58, "asymmetry": 0.27}, "C2": {"Vzz_1e21_V_per_m2": -1.41, "asymmetry": 0.25}, "C3": {"Vzz_1e21_V_per_m2": 4.15, "asymmetry": 0.05}, "N1": {"Vzz_1e21_V_per_m2": 6.75, "asymmetry": 0.79, "isotope": "14N", "quadrupole_coupling_size_MHz": 3.34, "highest_NQR_line_MHz": 3.16}, "N2": {"Vzz_1e21_V_per_m2": 7.23, "asymmetry": 0.37, "isotope": "14N", "quadrupole_coupling_size_MHz": 3.57, "highest_NQR_line_MHz": 3.01}, "N3": {"Vzz_1e21_V_per_m2": -4.93, "asymmetry": 0.07, "isotope": "14N", "quadrupole_coupling_size_MHz": 2.43, "highest_NQR_line_MHz": 1.87}, "H1": {"Vzz_1e21_V_per_m2": 2.82, "asymmetry": 0.11, "isotope": "2H", "quadrupole_coupling_size_MHz": 0.195, "highest_NQR_line_MHz": 0.151}, "H2": {"Vzz_1e21_V_per_m2": 2.74, "asymmetry": 0.09, "isotope": "2H", "quadrupole_coupling_size_MHz": 0.19, "highest_NQR_line_MHz": 0.146}, "H3": {"Vzz_1e21_V_per_m2": 2.77, "asymmetry": 0.09, "isotope": "2H", "quadrupole_coupling_size_MHz": 0.191, "highest_NQR_line_MHz": 0.148}, "H4": {"Vzz_1e21_V_per_m2": 2.69, "asymmetry": 0.08, "isotope": "2H", "quadrupole_coupling_size_MHz": 0.186, "highest_NQR_line_MHz": 0.143}, "S": {"Vzz_1e21_V_per_m2": 21.5, "asymmetry": 0.71, "isotope": "33S", "quadrupole_coupling_size_MHz": 36.1, "highest_NQR_line_MHz": 19.5}, "I": {"Vzz_1e21_V_per_m2": 43.2, "asymmetry": 0.06, "Vzz_axis": "towards a neighbouring Cd", "isotope": "127I", "quadrupole_coupling_size_MHz": 718, "highest_NQR_line_MHz": 215}}}, "structure": {"cell": {"a": 6.955, "b": 9.993, "c": 12.83, "beta": 117.94}, "sites": [["Cd", "4e", 0.1635, 0.0649, 0.4029], ["C", "4e", 0.2451, 0.7489, 0.6524], ["C", "4e", 0.3758, 0.7044, 0.0323], ["C", "4e", 0.4601, 0.0954, 0.8365], ["N", "4e", 0.1391, 0.6462, 0.0912], ["N", "4e", 0.2202, 0.6166, 0.015], ["N", "4e", 0.3938, 0.7095, 0.6193], ["H", "4e", 0.2207, 0.701, 0.7205], ["H", "4e", 0.3007, 0.1246, 0.8251], ["H", "4e", 0.4497, 0.0652, 0.7526], ["H", "4e", 0.4764, 0.5125, 0.601], ["S", "4e", 0.4759, 0.2883, 0.0432], ["I", "4e", 0.0699, 0.0936, 0.1738]], "relaxed_in": "r²SCAN+rVV10", "starting_structure": "a measured one from the Crystallography Open Database"}, "ground_state": {"method": "r²SCAN+rVV10", "program": "dft", "energy_above_hull_meV_per_atom": 226, "magnetic_order": "none"}, "notes_on_the_results": {"notes": ["Among the atoms of I, Vzz lies along 2 different directions.", "By Löwdin's projections, I's p orbital along the axis of Vzz holds 1.72 electrons, and the two across it 1.96 each on average. These counts move charge from anions to cations, so they compare only between sites with like neighbours, and to about 0.03 electron. In our tests such counts followed large changes of a gradient, but not always those of about 10%.", "Where the asymmetry is near 1, Vzz's sign and axis say little."]}, "run_times": {"this_property": ["r²SCAN+rVV10 single point with electric field gradients (52 atoms, 54 k-points): 28 s on 16 vCPUs (AMD EPYC).", "r²SCAN+rVV10 single point (52 atoms, 54 k-points): 52 s on 16 vCPUs (AMD EPYC).", "Together these used 21 vCPU-minutes."]}}